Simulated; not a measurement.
{"what": "The least recoil energy that knocks SiCl off a surface, as in sputtering and in the ion step of plasma atomic layer etching", "surface": "Si(100)-(2×1), with one H on each dimer atom, then modified (H replaced by Cl: 4 in the cell, or 3.4 per nm²)", "kick": "It's given to the group SiCl, led by its Si, along the outward normal. All its atoms get the same velocity, whereas a real collision usually hits one. Of a recoil of the Si alone, only 44% would be the motion of the group as a whole, so its threshold could be quite different.", "series": "Other records change the material, its ending, the modifier, its coverage, the kicked atoms or the angle.", "method": "Born–Oppenheimer molecular dynamics in plane-wave PAW DFT, with r²SCAN in VASP, a cutoff of 400 eV and no dipole correction. It has a shifted 2×2 mesh, Gaussian smearing of 0.08 eV, whose free energy it follows, and the PAW files Cl, H and Si.", "search": "The kicked atoms are given one common velocity, and the rest start still, at 0 K. Velocity Verlet moves them on VASP's forces, with no thermostat and a time step that keeps each move under about 0.1 Å. As bonds stretch, the electrons are solved again from spin-polarised starts, and a lower state is taken. A trial near the threshold then goes back to about where that state became the lower. The energy that it still gains is added to the outward motion of the kicked atoms and their ligands. A trial ends once the leading atom has turned back, or has come clear, with whatever it carries, by 2.5 Å more than the covalent radii's sum and at least 4 Å, or by 0.8 Å less once it's over the whole slab and pulled by under 0.2 eV/Å. One that does neither in 1.6 ps or 700 steps, or that nears the slab's next image, counts as not leaving. One that is clear counts as leaving if it has energy to spare. That is its kinetic energy along the normal, less the binding that remains and the numerical drift of the total energy, of which a hot molecule, or one with atoms that weren't kicked, is charged only its rise's share. The binding comes from the slab and the fragment calculated apart, each neutral and as it stands. Kicks are tried until one that takes it off and one that doesn't lie within 6%. That assumes that a stronger kick never does less, which can fail where the atom runs into others or can take them with it. Where that seemed likely, a weaker kick was tried too.", "limits": "This is one site and one direction, and counts only the first flight. What leaves is taken to be neutral, and the electrons stay in their lowest state that was found. Their total spin is free to change, which a real flight may be too quick for, and would then cost more. There are no vibrations, which would spread the threshold, and no spin–orbit coupling, which would lower it for a heavy open-shell atom. It isn't the ion energy at which sputtering begins, since an ion passes on only part of its energy, and that has to be turned outwards.", "check_against_measurements": "Three thresholds in r²SCAN were checked against electron-beam damage. A threshold's largest part is the energy to free an atom, which was checked by 24 elements' cohesive energies, without zero-point or spin–orbit terms. In r²SCAN those are a mean of 0.36 eV (6%) off, and the differences between elements 0.51 eV (25%), of which 94% have the right sign. The three thresholds meet the marks that were set beforehand, but those differences miss theirs, of 20%, so a comparison between elemental solids is rough. Si's own cohesive energy is 4.67 eV, 0.2% over its sublimation enthalpy at 298 K (CODATA, 1989). Its bonds to other elements weren't checked.", "slab": "Cl₄H₂₀Si₅₆, over 118 Å². The slab was cut from the bulk crystal, with 7 atomic layers and an H-capped back. The lowest 2 layers and their H are held. Of the surface before its modification: This is the flat monohydride, whereas a wafer that was last cleaned in HF is rougher and richer in H. The modified layer is the lowest, in r²SCAN+rVV10 in our DFT code, of those that learned potentials proposed after 6,006 trial structures. A plasma leaves a layer that is less ordered, and often thicker. Its lattice is r²SCAN+rVV10's, from our DFT code. Its free atoms were relaxed in r²SCAN in VASP, to a largest force of 0.04 eV/Å.", "threshold_in_r²SCAN": {"eV": 9.7, "between_eV": [9.603, 10.13], "found": "where the spare energy vanishes, by interpolation", "the_Si_leaves_just_above_it_as": "SiCl", "ratio_to_the_frozen_removal_energy": 1.54}, "the_kicked_atoms": {"about": "In r²SCAN, before the kick. Bonds are judged by distance, up to 1.25 times the covalent radii's sum, but none is counted between a compound's cations, and only one for an H on a non-metal. Bader's charges scatter by about 0.1 e between like atoms, and divide a bond between the host's own atoms unreliably.", "kicked_mass_Da": 63.5, "depth_of_the_Si_under_the_highest_atom_Å": 1.96, "bonds_to_the_rest_Å": {"Si–Si": [2.35, 2.35, 2.42]}, "bonds_within_the_group_Å": {"Si–Cl": [2.07]}, "Bader_charges_e": {"the_kicked_Si": 0.63, "the_whole_group": -0.12, "mean_of_the_atoms_that_hold_it": {"Si": 0.25}}, "the_slab's_gap_on_these_k_points_eV": 1.63}, "frozen_removal_energy": {"about": "The energy to take the kicked atoms far away with every atom frozen, theirs and the slab's, as single points on the r²SCAN structure. The slab and the free atoms are each neutral, and each the lowest that a few starting spins led to. The other methods start from r²SCAN's electronic states, and only rVV10 has long-range dispersion. Nothing relaxes, so it's more than a desorption energy.", "eV": {"r²SCAN": 6.29, "r²SCAN+rVV10": 6.53, "PBEsol": 6.25, "RPBE": 5.49, "HSE06": 6.34}, "the_methods": "agree that it costs energy", "spread_eV": 1.04, "spread_%_of_r²SCAN's": 16.5, "moments_in_r²SCAN_μB": {"free SiCl": 1, "the slab that is left": 1.0}}, "trials_in_r²SCAN": [{"kick_eV": 9.102, "outcome": "the Si turned back, while still moving fast sideways", "after_fs": 198, "steps_calculated": 93, "highest_rise_of_the_group's_centre_Å": 3.18, "drift_of_the_total_energy_%_of_the_kick": 1.6}, {"kick_eV": 9.603, "outcome": "SiCl comes clear, but would fall back", "after_fs": 203, "steps_calculated": 106, "highest_rise_of_the_group's_centre_Å": 3.93, "kinetic_energy_along_the_normal_eV": 0.07, "binding_that_remains_eV": 0.13, "spare_eV": -0.13, "gained_by_changes_of_spin_state_eV": 0.04, "drift_of_the_total_energy_%_of_the_kick": 1.7}, {"kick_eV": 10.13, "outcome": "SiCl leaves", "after_fs": 151, "steps_calculated": 73, "highest_rise_of_the_group's_centre_Å": 4.17, "kinetic_energy_along_the_normal_eV": 0.77, "binding_that_remains_eV": 0.15, "spare_eV": 0.58, "gained_by_changes_of_spin_state_eV": 0.03, "drift_of_the_total_energy_%_of_the_kick": 0.8}, {"kick_eV": 11.38, "outcome": "SiCl leaves", "after_fs": 88, "steps_calculated": 55, "highest_rise_of_the_group's_centre_Å": 3.59, "kinetic_energy_along_the_normal_eV": 3.42, "binding_that_remains_eV": 0.26, "spare_eV": 3.09, "gained_by_changes_of_spin_state_eV": 0.03, "drift_of_the_total_energy_%_of_the_kick": 0.5}], "the_slowest_flight_that_left": {"about": "In r²SCAN, after the kick of 10.13 eV. The rise, the kinetic energy and the pull are along the normal, for the centre of mass of the kicked atoms with any ligands that hung on them, less any that have broken away. Their moment is that within the PAW spheres, which hold only part of it.", "columns": ["fs", "rise_Å", "kinetic_energy_eV", "the_cell's_potential_energy_eV", "pull_back_eV_per_Å", "moment_μB"], "rows": [[9.46, 0.52, 9.13, 0.97, 3.53, 0.0], [19.61, 1.02, 6.96, 2.87, 4.85, 0.0], [32.69, 1.56, 4.42, 4.94, 3.81, 0.0], [47.8, 2.06, 3.02, 6.16, 1.93, 0.0], [65.4, 2.55, 2.2, 6.91, 1.69, 0.0], [85.2, 3.02, 1.51, 7.17, 1.22, 0.0], [111.6, 3.53, 1.04, 7.74, 0.65, 0.18], [140.2, 4.0, 0.81, 8.06, 0.29, 0.27]], "hardest_pull_eV_per_Å": 4.95, "at_a_rise_of_Å": 1.18, "as_SiCl_comes_clear": {"angle_from_the_normal_deg": 22, "kinetic_energy_of_its_sideways_motion_eV": 0.13, "kinetic_energy_of_its_rotation_and_vibration_eV": 0.3, "kinetic_energy_of_the_slab_eV": 1.14, "largest_move_of_an_atom_of_the_slab_Å": 1.05}}, "tests_of_the_method": {"The frozen removal energy in r²SCAN on a Γ-centred 3×3 mesh": {"eV": 6.29, "difference_eV": 0.0, "difference_%": 0.0}}, "structure": {"about": "In Å, with atoms counted from 0.", "cell": [[10.872, 0.0, 0.0], [0.0, 10.872, 0.0], [0.0, 0.0, 24.9]], "symbols": ["Si", "Si", "Si", "Si", "Si", "Si", "Si", "Si", "Si", "Si", "Si", "Si", "Si", "Si", "Si", "Si", "H", "H", "H", "H", "H", "H", "H", "H", "H", "H", "H", "H", "H", "H", "H", "H", "Si", "Si", "Si", "Si", "Si", "Si", "Si", "Si", "Si", "Si", "Si", "Si", "Si", "Si", "Si", "Si", "Si", "Si", "Si", "Si", "Si", "Si", "Si", "Si", "Si", "Si", "Si", "Si", "Si", "Si", "Si", "Si", "Si", "Si", "Si", "Si", "Si", "Si", "Si", "Si", "H", "Cl", "H", "H", "Cl", "Cl", "H", "Cl"], "positions": [[5.436, 5.436, 2.928], [8.154, 8.154, 2.928], [5.436, 0.0, 2.928], [8.154, 2.718, 2.928], [0.0, 5.436, 2.928], [2.718, 8.154, 2.928], [0.0, 0.0, 2.928], [2.718, 2.718, 2.928], [9.513, 6.795, 4.287], [1.359, 9.513, 4.287], [9.513, 1.359, 4.287], [1.359, 4.077, 4.287], [4.077, 6.795, 4.287], [6.795, 9.513, 4.287], [4.077, 1.359, 4.287], [6.795, 4.077, 4.287], [4.63, 4.63, 2.006], [6.242, 6.242, 2.006], [7.348, 7.348, 2.006], [8.959, 8.959, 2.006], [4.632, 10.068, 2.0], [6.239, 0.804, 2.0], [7.35, 1.914, 2.0], [8.957, 3.522, 2.0], [0.804, 6.239, 2.0], [10.068, 4.632, 2.0], [3.522, 8.957, 2.0], [1.914, 7.35, 2.0], [0.806, 0.806, 2.006], [10.066, 10.066, 2.006], [1.912, 1.912, 2.006], [3.524, 3.524, 2.006], [8.177, 5.412, 5.644], [0.021, 8.133, 5.643], [8.132, 0.022, 5.642], [10.848, 2.742, 5.644], [2.696, 5.457, 5.643], [5.411, 8.178, 5.644], [2.742, 10.848, 5.644], [5.457, 2.697, 5.643], [1.359, 6.795, 7.075], [4.077, 9.513, 7.086], [1.359, 1.359, 6.916], [4.076, 4.077, 6.923], [6.795, 6.795, 6.915], [9.512, 9.514, 6.923], [6.795, 1.359, 7.075], [9.512, 4.077, 7.086], [0.005, 5.44, 8.479], [2.713, 8.149, 8.479], [0.003, 0.005, 8.237], [2.714, 2.715, 8.237], [5.438, 5.441, 8.236], [8.149, 8.151, 8.236], [5.441, 0.004, 8.479], [8.15, 2.713, 8.479], [4.138, 6.714, 9.725], [6.876, 9.451, 9.725], [4.015, 1.439, 9.723], [6.713, 4.139, 9.721], [9.45, 6.876, 9.722], [1.278, 9.575, 9.723], [9.575, 1.279, 9.726], [1.438, 4.014, 9.726], [3.224, 4.927, 10.964], [5.941, 7.648, 10.914], [2.215, 0.502, 10.914], [4.928, 3.226, 10.962], [7.65, 5.938, 10.912], [10.364, 8.66, 10.963], [8.662, 10.364, 10.964], [0.505, 2.212, 10.919], [2.837, 5.313, 12.349], [0.032, 2.689, 12.878], [10.752, 8.274, 12.348], [5.313, 2.837, 12.347], [8.143, 5.444, 12.86], [5.454, 8.137, 12.865], [8.276, 10.75, 12.35], [2.707, 0.01, 12.864]], "held_atoms": [0, 1, 2, 3, 4, 5, 6, 7, 8, 9, 10, 11, 12, 13, 14, 15, 16, 17, 18, 19, 20, 21, 22, 23, 24, 25, 26, 27, 28, 29, 30, 31], "kicked_atoms": [71, 73], "direction_of_the_kick": [0, 0, 1], "moves_of_over_0.2_Å_by_the_end_of_the_trial_at_10.13_eV": {"Si 49": [-0.04, 0.11, 0.27], "Si 50": [0.1, 0.09, 0.22], "Si 51": [-0.09, -0.1, 0.22], "Si 54": [-0.11, 0.04, 0.27], "Si 56": [-0.16, -0.05, 0.15], "Si 57": [0.04, 0.16, 0.14], "Si 58": [-0.16, -0.09, 0.4], "Si 61": [0.09, 0.15, 0.4], "Si 62": [0.19, 0.35, 0.05], "Si 63": [-0.34, -0.2, 0.05], "Si 64": [-0.27, -0.18, 0.06], "Si 66": [0.15, -0.15, 0.79], "Si 70": [0.18, 0.27, 0.06], "Si 71": [-0.37, 0.37, 4.11], "H 72": [-0.22, -0.14, 0.06], "Cl 73": [0.94, -0.94, 4.23], "H 74": [-0.21, 0.1, 0.17], "H 75": [-0.1, 0.2, 0.17], "Cl 77": [0.15, -0.15, 0.1], "H 78": [0.14, 0.21, 0.06], "Cl 79": [0.71, -0.71, 0.3]}}, "run_times": ["r²SCAN relaxation in VASP (80 atoms): 304 s on 32 vCPUs (AMD EPYC).", "single point in VASP (r²SCAN), 7 runs (78 to 80 atoms): 175 to 516 s each on 32 vCPUs (AMD EPYC, Intel Xeon).", "single points of a free atom or molecule in VASP, in several spin states (r²SCAN), 4 runs (2 atoms): 62 to 158 s each on 16 vCPUs (AMD EPYC, Intel Xeon).", "a leg of a r²SCAN trajectory in VASP, 8 runs (80 atoms): 863 to 5,371 s each on 32 vCPUs (AMD EPYC).", "single points in VASP (r²SCAN, r²SCAN+rVV10, PBEsol, RPBE), 2 runs (78 to 80 atoms): 142 to 355 s each on 32 vCPUs (AMD EPYC, Intel Xeon).", "single points of a free atom or molecule in VASP, in several spin states (r²SCAN, r²SCAN+rVV10, PBEsol, RPBE) (2 atoms): 62 s on 16 vCPUs (Intel Xeon).", "r²SCAN single point in VASP, with Bader's charges by critic2 (80 atoms): 115 s on 32 vCPUs (AMD EPYC).", "single points in VASP (r²SCAN, HSE06), 2 runs (78 to 80 atoms): 504 to 1,667 s each on 32 vCPUs (AMD EPYC, Intel Xeon).", "single points of a free atom or molecule in VASP, in several spin states (r²SCAN, HSE06) (2 atoms): 83 s on 16 vCPUs (AMD EPYC)."]}